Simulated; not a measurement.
{"formula": "C24H16Cl4I2N4O4Ru2", "space_group": "P-1", "property": "electric field gradients and quadrupole couplings", "method": {"name": "r²SCAN+rVV10", "program": "dft", "known_error": "In our tests on 74 crystals, 83 quadrupole couplings of various elements lay typically 10% from the measured ones, and within 25% four times in five, though small ones can be far off."}, "notes": ["The gradients are for atoms at rest. Vzz is the tensor's principal value of largest size. A coupling is the size of eQVzz/h, for the isotope's tabulated quadrupole moment Q (Stone, IAEA, INDC(NDS)-0833, 2021). A site's number counts its element's sites in the structure's order.", "Spin–orbit coupling is left out, which can move the gradients at and beside I. In our tests it moved some heavy elements' by next to nothing, and Bi's in Bi₂Se₃ by over half.", "Our tests had no ²H, and no ¹⁴N in a molecule. Where water or a CH₃, NH₃ or NH₄ group turns, a measured coupling is an average, and can be far smaller.", "The remaining notes are on the crystal's structure and ground state.", "In a crystal of molecules, the gap in r²SCAN+rVV10 was typically 35 to 45% narrower than by G₀W₀ in our tests."], "caution": "Some of these results are doubtful; see the notes after them.", "structure": {"cell": {"a": 6.629, "b": 9.339, "c": 12.88, "alpha": 71.04, "beta": 80.44, "gamma": 84.08}, "sites": [["N", "2i", 0.0863, 0.2748, 0.1627], ["N", "2i", 0.4081, 0.2022, 0.2701], ["H", "2i", 0.0816, 0.6087, 0.2102], ["H", "2i", 0.1269, 0.7912, 0.9114], ["H", "2i", 0.2288, 0.3447, 0.8826], ["H", "2i", 0.2445, 0.806, 0.5664], ["H", "2i", 0.337, 0.5521, 0.9421], ["H", "2i", 0.3366, 0.5563, 0.2862], ["H", "2i", 0.3787, 0.9624, 0.6582], ["H", "2i", 0.3842, 0.5365, 0.5988], ["Ru", "2i", 0.2757, 0.0717, 0.1942], ["C", "2i", 0.0338, 0.5223, 0.1819], ["C", "2i", 0.0837, 0.7007, 0.8854], ["C", "2i", 0.1298, 0.9645, 0.1343], ["C", "2i", 0.1453, 0.3842, 0.1973], ["C", "2i", 0.1409, 0.452, 0.8689], ["C", "2i", 0.2014, 0.5659, 0.9025], ["C", "2i", 0.3245, 0.3445, 0.2559], ["C", "2i", 0.3653, 0.7589, 0.6168], ["C", "2i", 0.4009, 0.4417, 0.3003], ["C", "2i", 0.4411, 0.8478, 0.6676], ["C", "2i", 0.4437, 0.6108, 0.6347], ["C", "2i", 0.458, 0.9029, 0.2294], ["O", "2i", 0.0308, 0.8936, 0.1067], ["O", "2i", 0.43, 0.2005, 0.7465], ["I", "2i", 0.0085, 0.656, 0.4542], ["Cl", "2i", 0.0578, 0.991, 0.3679], ["Cl", "2i", 0.4913, 0.1941, 0.0251]], "relaxed_in": "r²SCAN+rVV10", "starting_structure": "a measured one from the Crystallography Open Database"}, "values": {"sites": {"N1": {"Vzz_1e21_V_per_m2": -5.1, "asymmetry": 0.09, "isotope": "14N", "quadrupole_coupling_size_MHz": 2.52, "highest_NQR_line_MHz": 1.95}, "N2": {"Vzz_1e21_V_per_m2": -5.13, "asymmetry": 0.06, "isotope": "14N", "quadrupole_coupling_size_MHz": 2.53, "highest_NQR_line_MHz": 1.94}, "H1": {"Vzz_1e21_V_per_m2": 2.9, "asymmetry": 0.07, "isotope": "2H", "quadrupole_coupling_size_MHz": 0.2, "highest_NQR_line_MHz": 0.154}, "H2": {"Vzz_1e21_V_per_m2": 2.77, "asymmetry": 0.07, "isotope": "2H", "quadrupole_coupling_size_MHz": 0.191, "highest_NQR_line_MHz": 0.147}, "H3": {"Vzz_1e21_V_per_m2": 2.76, "asymmetry": 0.03, "isotope": "2H", "quadrupole_coupling_size_MHz": 0.191, "highest_NQR_line_MHz": 0.144}, "H4": {"Vzz_1e21_V_per_m2": 2.81, "asymmetry": 0.05, "isotope": "2H", "quadrupole_coupling_size_MHz": 0.194, "highest_NQR_line_MHz": 0.148}, "H5": {"Vzz_1e21_V_per_m2": 2.86, "asymmetry": 0.03, "isotope": "2H", "quadrupole_coupling_size_MHz": 0.198, "highest_NQR_line_MHz": 0.15}, "H6": {"Vzz_1e21_V_per_m2": 2.89, "asymmetry": 0.07, "isotope": "2H", "quadrupole_coupling_size_MHz": 0.2, "highest_NQR_line_MHz": 0.154}, "H7": {"Vzz_1e21_V_per_m2": 2.81, "asymmetry": 0.08, "isotope": "2H", "quadrupole_coupling_size_MHz": 0.194, "highest_NQR_line_MHz": 0.15}, "H8": {"Vzz_1e21_V_per_m2": 2.82, "asymmetry": 0.04, "isotope": "2H", "quadrupole_coupling_size_MHz": 0.195, "highest_NQR_line_MHz": 0.148}, "Ru": {"Vzz_1e21_V_per_m2": 12.4, "asymmetry": 0.21, "isotope": "101Ru", "quadrupole_coupling_size_MHz": 138, "highest_NQR_line_MHz": 41.1}, "C1": {"Vzz_1e21_V_per_m2": 3.04, "asymmetry": 0.2}, "C2": {"Vzz_1e21_V_per_m2": -3.04, "asymmetry": 0.99}, "C3": {"Vzz_1e21_V_per_m2": -6.53, "asymmetry": 0.11}, "C4": {"Vzz_1e21_V_per_m2": -2.32, "asymmetry": 0.84}, "C5": {"Vzz_1e21_V_per_m2": 4.18, "asymmetry": 0.1}, "C6": {"Vzz_1e21_V_per_m2": 3.22, "asymmetry": 0.09}, "C7": {"Vzz_1e21_V_per_m2": -2.27, "asymmetry": 0.81}, "C8": {"Vzz_1e21_V_per_m2": 3.45, "asymmetry": 0.15}, "C9": {"Vzz_1e21_V_per_m2": 3.04, "asymmetry": 0.18}, "C10": {"Vzz_1e21_V_per_m2": -2.96, "asymmetry": 1.0}, "C11": {"Vzz_1e21_V_per_m2": 3.89, "asymmetry": 0.05}, "C12": {"Vzz_1e21_V_per_m2": -6.52, "asymmetry": 0.1}, "O1": {"Vzz_1e21_V_per_m2": 1.24, "asymmetry": 0.72, "isotope": "17O", "quadrupole_coupling_size_MHz": 0.769, "highest_NQR_line_MHz": 0.213}, "O2": {"Vzz_1e21_V_per_m2": 1.24, "asymmetry": 0.66, "isotope": "17O", "quadrupole_coupling_size_MHz": 0.765, "highest_NQR_line_MHz": 0.214}, "I": {"Vzz_1e21_V_per_m2": 124, "asymmetry": 0.02, "isotope": "127I", "quadrupole_coupling_size_MHz": 2064, "highest_NQR_line_MHz": 619}, "Cl1": {"Vzz_1e21_V_per_m2": 17.3, "asymmetry": 0.46, "Vzz_axis": "towards a neighbouring Ru", "isotope": "35Cl", "quadrupole_coupling_size_MHz": 34.2, "highest_NQR_line_MHz": 17.7}, "Cl2": {"Vzz_1e21_V_per_m2": 20.9, "asymmetry": 0.04, "Vzz_axis": "towards a neighbouring Ru", "isotope": "35Cl", "quadrupole_coupling_size_MHz": 41.2, "highest_NQR_line_MHz": 20.6}}}, "ground_state": {"method": "r²SCAN+rVV10", "program": "dft", "energy_above_hull_meV_per_atom": 210, "magnetic_order": "none"}, "notes_on_the_results": {"notes": ["By Löwdin's projections, Cl1's p orbital along the axis of Vzz holds 1.62 electrons, and the two across it 1.92 each on average; Cl2's p orbital along the axis of Vzz holds 1.62 electrons, and the two across it 1.96 each on average. These counts move charge from anions to cations, so they compare only between sites with like neighbours, and to about 0.03 electron. In our tests such counts followed large changes of a gradient, but not always those of about 10%.", "Where the asymmetry is near 1, Vzz's sign and axis say little."]}, "run_times": {"this_property": ["r²SCAN+rVV10 single point with electric field gradients (56 atoms, 60 k-points): 26 s on 16 vCPUs (AMD EPYC).", "r²SCAN+rVV10 single point (56 atoms, 60 k-points): 33 s on 16 vCPUs (AMD EPYC).", "Together these used 16 vCPU-minutes."]}}